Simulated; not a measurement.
{"formula": "Sc4Hf3Zr2", "space_group": "P3m1", "property": "magnetic moments under pressure", "method": {"name": "r²SCAN, from cells of slightly less and more volume with the shape and atoms relaxed, at 0 K", "program": "dft", "known_error": "In our tests of r²SCAN on three strongly magnetic metals, the net moment's fall with pressure was within 12% of the measured one in two of them, but three times too small in YFe₂, and in 29 crystals whose d ln m/d ln V was 1 or more, another meta-GGA found no magnetic order in half, and typically differed by a factor of two in the rest."}, "notes": ["The values leave out spin–orbit coupling.", "The remaining notes are on the crystal's structure and ground state.", "r²SCAN can give a metal moments that are too large, or that the real one lacks, and can choose the wrong order."], "caution": "Some of these results are doubtful; see the notes after them.", "structure": {"cell": {"a": 3.233, "c": 23.524}, "sites": [["Sc", "1a", 0, 0, 0], ["Sc", "1a", 0, 0, 0.2156], ["Sc", "1b", "1/3", "2/3", 0.3325], ["Sc", "1b", "1/3", "2/3", 0.5463], ["Hf", "1a", 0, 0, 0.4409], ["Hf", "1a", 0, 0, 0.7788], ["Hf", "1b", "1/3", "2/3", 0.1076], ["Zr", "1b", "1/3", "2/3", 0.6746], ["Zr", "1b", "1/3", "2/3", 0.8866]], "relaxed_in": "r²SCAN", "starting_structure": "a calculated one from the Alexandria database"}, "values": {"log_moment_slope_with_log_volume": -0.25, "hydrostatic_bulk_modulus_GPa": 77.1}, "ground_state": {"method": "r²SCAN", "program": "dft", "energy_above_hull_meV_per_atom": 55, "magnetic_order": "antiferromagnetic", "kind_of_order_is_decided_in_this_method": false}, "notes_on_the_results": {"notes": ["With 2% less and more volume (steps of 0.02 in ln V), and the shape and atoms relaxed, in the same magnetic order, the pressure changes by +1.60 and −1.49 GPa, which is a bulk modulus of 77.1 GPa. Each 1% of volume changes a by 0.31% and c by 0.38%.", "The integral of the spin density's size, which is 0.19 μB per atom, changes by +0.42% when squeezed and by −0.60% when stretched, so d ln m/d ln V is −0.25.", "Its elastic constants didn't settle whether the structure is mechanically stable, and these results are for it with its symmetry kept.", "The remaining notes are on the crystal's structure and ground state.", "The magnetic order is undecided, since the lowest states are too close to rank with confidence."]}, "run_times": {"this_property": ["r²SCAN relaxation in a fixed cell, 5 runs (18 atoms, 225 k-points, spin-polarised): from 89 s (2 steps) to 10 min (4 steps) on 16 vCPUs, summing to 24 min."]}}